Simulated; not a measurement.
{"formula": "Ba3Ta2Se9", "space_group": "P2_1/c", "property": "relaxed structure and ground state", "method": {"name": "vdW-DF3-opt2", "program": "VASP 6.6.1", "in_general": "The crystal is relaxed with density functional theory in VASP, a plane-wave PAW code, using vdW-DF3-opt2, a nonlocal van der Waals functional, with spin. DFT starts from a learned potential's guess (PET-MAD or PET-OMat) where that lies near the starting structure, and from the starting structure too where the guess goes far. A few collinear magnetic orders are tried wherever a moment survives, and the relaxation keeps the starting symmetry unless such an order lowers it. All this is at 0 K, for perfectly ordered crystals, without zero-point energy, spin–orbit coupling or a Hubbard U. VASP gives the energies, forces and stresses, and our own optimiser moves the atoms and the cell, with the stress corrected for the finite cutoff."}, "values": {"volume_Å3_per_atom": 28.02, "density_g_per_cm3": 6.28, "formation_energy_eV_per_atom": -1.32, "band_gap_eV": 1.14, "least_direct_gap_eV": 1.14, "magnetic_order": "none"}, "structure": {"cell": {"a": 7.312, "b": 12.34, "c": 17.531, "beta": 97.35}, "sites": [["Ba", "4e", 0.2383, 0.0875, 0.0839], ["Ba", "4e", 0.2504, 0.0656, 0.4173], ["Ba", "4e", 0.2549, 0.7473, 0.7482], ["Ta", "4e", 0.2159, 0.0633, 0.8505], ["Ta", "4e", 0.2767, 0.0655, 0.6522], ["Se", "4e", -0.0012, 0.0243, 0.2522], ["Se", "4e", 0.0123, 0.6525, 0.5809], ["Se", "4e", 0.0057, 0.1934, 0.6165], ["Se", "4e", 0.1941, 0.5869, 0.068], ["Se", "4e", 0.2422, 0.2304, 0.7525], ["Se", "4e", 0.3173, 0.5805, 0.4386], ["Se", "4e", 0.4662, 0.2087, 0.8816], ["Se", "4e", 0.5022, 0.5146, 0.256], ["Se", "4e", 0.491, 0.1619, 0.5801]], "relaxed_in": "vdW-DF3-opt2", "starting_structure": "a measured one from the Crystallography Open Database", "before_relaxation": {"space_group": "P2_1/c", "cell": {"a": 7.358, "b": 12.374, "c": 17.593, "beta": 97.36}, "sites": [["Ba", "4e", 0.2377, 0.0887, 0.084], ["Ba", "4e", 0.2449, 0.0703, 0.4203], ["Ba", "4e", 0.246, 0.7416, 0.7472], ["Ta", "4e", 0.2196, 0.0565, 0.8505], ["Ta", "4e", 0.2747, 0.0656, 0.6539], ["Se", "4e", 0.0017, 0.025, 0.2511], ["Se", "4e", 0.0022, 0.6521, 0.582], ["Se", "4e", 0.0106, 0.1902, 0.6153], ["Se", "4e", 0.2022, 0.5868, 0.0711], ["Se", "4e", 0.256, 0.2295, 0.7588], ["Se", "4e", 0.3127, 0.5838, 0.4398], ["Se", "4e", 0.4675, 0.2045, 0.8821], ["Se", "4e", 0.4916, 0.5177, 0.2596], ["Se", "4e", 0.4952, 0.1578, 0.585]]}}, "measured": ["Measured at an unlisted temperature: a = 7.358 Å, b = 12.374 Å, c = 17.593 Å and β = 97.36° (Chung and Lee, Inorganic Chemistry, 2013; COD 4337480). The relaxed volume is 1.2% smaller. In the measured cell, the relaxed fractional coordinates put every atom within 0.15 Å of its measured place. One Se atom's nearest Se in the measured crystal lies at 2.95 Å, and in the relaxed one those two lie 2.80 Å apart. Either the calculation or the measurement may be at fault, since published coordinates are often much less sure than the cell."], "notes_on_the_results": {"notes": ["Relaxed Ba₃Ta₂Se₉: space group P2_1/c, 56 atoms in the primitive cell, 28.02 Å³ per atom, 6.28 g/cm³", "Neighbours: Ba1 has 10 Se at 3.28 to 4.03 Å [2 more Se at 4.25 to 4.37 Å]. Ba2 has 11 Se at 3.27 to 4.05 Å [1 more Se at 4.41 Å]. Ba3 has 12 Se at 3.28 to 3.93 Å [distorted BaSe₁₂ anticuboctahedron]. Ta1 and Ta2 have 6 Se at 2.41 to 2.99 Å [TaSe₆ octahedron, uneven bonds, angles 60 to 105°]. Se1 and Se8 have 2 Ta (1 at 2.48 to 2.50 and 1 at 2.99 Å) and 4 Ba at 3.27 to 3.84 Å. Se2 has 1 Ta at 2.44 Å and 4 Ba (3 at 3.32 to 3.43 and 1 at 3.98 Å). Se3 has 1 Ta at 2.55 Å, 1 Se at 2.80 Å (Ta–Se–Se 61°) and 3 Ba (1 at 3.28, 1 at 3.30 and 1 at 3.71 Å). Se4 and Se6 have 1 Ta at 2.41 to 2.42 Å and 4 Ba (2 at 3.30 to 3.39 and 2 at 3.74 to 4.05 Å). Se5 has 2 Se at 2.63 and 2.80 Å, 2 Ta at 2.71 and 2.72 Å and 4 Ba at 3.64 to 3.83 Å. Se7 has 1 Ta at 2.57 Å, 1 Se at 2.63 Å (Ta–Se–Se 63°) and 2 Ba at 3.28 and 3.30 Å. Se9 has 1 Ta at 2.44 Å and 4 Ba at 3.37 to 3.61 Å. The shortest Ta–Ta distance is 3.56 Å.", "DFT ends in this structure both from the starting structure and from a learned potential's guess.", "Formation energy: −1.320 eV per atom, from bcc Ba (space group Im-3m), bcc Ta (space group Im-3m) and trigonal Se (space group P3_121).", "Magnetism: no moments survive from a start with parallel spins.", "Band gap (vdW-DF3-opt2): 1.14 eV, direct, at Γ. The conduction bands are as low at a point near k = (0, 0, 0.31), to within 0.01 eV. Here k is in the reciprocal axes of the conventional cell."]}, "run_times": {"this_calculation": ["The learned potential PET-MAD, first guess at the structure, which DFT may not use (56 atoms): 14 s on 4 vCPUs (AMD EPYC).", "VASP, vdW-DF3-opt2 single point, 3 runs (56 atoms): from 7.9 min (4 k-points, spin-polarised, light settings) to 19 min (16 k-points) on 32 vCPUs (AMD EPYC), summing to 42 min.", "The learned potential PET-OMat, finite-difference Hessian to precondition DFT's relaxation, 2 runs (56 atoms): 18 s each on 4 vCPUs (AMD EPYC).", "VASP, vdW-DF3-opt2 relaxation, 2 runs (56 atoms, 4 k-points): 47 min (6 steps) and 53 min (5 steps) on 32 vCPUs.", "VASP, vdW-DF3-opt2 single point with band energies (56 atoms, 8 k-points, bands at 66 k-points): 63 min on 32 vCPUs (AMD EPYC).", "Together these used 109 vCPU-hours."]}}